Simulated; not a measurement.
{"material": "amorphous Ti₀.₇Si₀.₃O₁.₂₂N₀.₅₂ on GaN", "family": "amorphous insulators on GaN and silicon carbide", "design": {"channel": "GaN", "host": "Ti", "guest": "Si", "share": 0.3, "nitrogen": 0.3}, "what": "one cell of amorphous Ti₀.₇Si₀.₃O₁.₂₂N₀.₅₂", "formula": "Ti28N20O50Si12", "method": "Quenched from the melt with the learned potential PET-MAD, which also gave the vibrations, and relaxed with its cell in r²SCAN (our DFT code). The gap with vibrations is from one snapshot, so its difference from the gap at rest is noisy. A gap is at Γ. It passes over one filled level for every 20 anions, and up to as many empty ones that are spread over fewer than ten atoms. Our DFT code is version 0.2.0, and VASP is version 6.6.1, in our patched build r10. PET-MAD gives forces in two ways, as the gradient of its energy and by a quicker direct prediction, which needn't agree with it. This cell was quenched with the gradient, and the glasses in the method's own check against measurements with the direct forces. The optical permittivity is from r²SCAN in VASP.", "check_against_measurements": {"summary": "Barriers for holes were compared with 18 photoemission values from three groups, mostly of simple oxides on GaN. A change of insulator within one group's values was 0.63 eV off, against 1.03 eV for predicting no change, but among the metal oxides alone it was hardly better than predicting no change. Barriers for electrons failed the same check (1.6 eV off, no better than no change), and oxynitrides, the interface's own dipole and the other properties are unchecked.", "properties": {"barrier for holes": {"bar": "missed, with an error in a change of 0.63 eV, where 0.5 was allowed and predicting no change gives 1.03", "least_change_taken_as_resolved": "0.65 eV"}}, "failed": {"barrier for electrons": "an error in a change of 1.63 eV, against a bar of 0.50 and 1.60 for predicting no change"}}, "known_limit": "Against 12 measured cases on GaN and SiC, ten of this method's conduction edges were within about 0.8 eV, as often high as low. MgO's was about 3 eV too low, and that of an oxide of Al and Ti 1.5 eV too high. So a change in the barrier for electrons between insulators was no better than predicting none.", "caveats": ["By our own rule, a cell is partly crystallised if its cations' strongest Bragg peak is over half a perfect crystal's. Glassy ones have 0.15 to 0.4 of it, and some lie between.", "The hybrid's gaps of these glasses can miss those of real films by about 2 eV either way. Silica's is 9.9 eV against a measured 8.9 (Afanas'ev and Stesmans, 2000), and MgO's barriers on GaN are 2.3 eV for holes and 0.1 for electrons, against a measured 1.2 and 2.8 (Supardan and colleagues, 2019)."], "quench_ps": 13.8, "partly_crystallised": false, "density_g_cm3": 3.172, "optical_permittivity_zz": 4.708, "gap_ev": {"r2scan": 2.471, "hse06": 3.432, "dielectric_dependent_pbe0": 3.874, "dielectric_dependent_pbe0_with_vibrations": 3.966}, "cations": {"Si": {"anions_around": 4.0, "median_bond_angstrom": 1.644}, "Ti": {"anions_around": 5.107, "median_bond_angstrom": 1.943}}, "largest_force_left_ev_angstrom": 0.044, "structure_from_learned_potential": {"lattice_angstrom": [[11.339, 0.0, 0.0], [0.0, 11.339, 0.0], [0.0, 0.0, 11.339]], "sites_fractional": [["O", 0.5256, 0.2789, 0.8711], ["Ti", 0.1668, 0.3071, 0.2859], ["O", 0.4684, 0.8688, 0.4605], ["N", 0.6565, 0.9681, 0.6021], ["N", 0.524, 0.4206, 0.6595], ["Ti", 0.8967, 0.4437, 0.9404], ["Ti", 0.4013, 0.2221, 0.9876], ["Ti", 0.7418, 0.8147, 0.6172], ["Ti", 0.4846, 0.8021, 0.1025], ["O", 0.7086, 0.5368, 0.2219], ["Ti", 0.8543, 0.8812, 0.4119], ["O", 0.3086, 0.3585, 0.5256], ["N", 0.2031, 0.749, 0.2328], ["O", 0.9063, 0.1989, 0.6124], ["O", 0.833, 0.0428, 0.4104], ["O", 0.4085, 0.8789, 0.2181], ["Si", 0.1671, 0.679, 0.7614], ["N", 0.7417, 0.8095, 0.7968], ["O", 0.8838, 0.4267, 0.3163], ["O", 0.8426, 0.4084, 0.086], ["Si", 0.7814, 0.4142, 0.2173], ["Si", 0.9909, 0.1264, 0.1548], ["Ti", 0.7406, 0.1427, 0.3], ["O", 0.5132, 0.7902, 0.8474], ["N", 0.8895, 0.8817, 0.5764], ["N", 0.7046, 0.2082, 0.6962], ["O", 0.6399, 0.0514, 0.2249], ["Ti", 0.6451, 0.5345, 0.6444], ["N", 0.9173, 0.9877, 0.789], ["O", 0.9757, 0.5155, 0.5147], ["Ti", 0.7163, 0.0415, 0.0758], ["Si", 0.998, 0.433, 0.4004], ["O", 0.2856, 0.3501, 0.1899], ["O", 0.4911, 0.4417, 0.1973], ["O", 0.1627, 0.5563, 0.6827], ["Ti", 0.0231, 0.9335, 0.676], ["N", 0.3463, 0.7621, 0.003], ["Si", 0.388, 0.7231, 0.8617], ["N", 0.7168, 0.7988, 0.4372], ["O", 0.3954, 0.4026, 0.9885], ["Si", 0.1994, 0.0476, 0.4531], ["O", 0.1268, 0.9386, 0.8161], ["O", 0.4783, 0.2242, 0.1266], ["O", 0.3147, 0.3671, 0.7724], ["Ti", 0.2399, 0.5964, 0.2912], ["Ti", 0.1909, 0.7052, 0.0528], ["Si", 0.1029, 0.2553, 0.0161], ["Si", 0.6858, 0.6649, 0.1695], ["N", 0.0624, 0.2585, 0.163], ["O", 0.6441, 0.5522, 0.809], ["O", 0.0278, 0.1194, 0.0034], ["Ti", 0.6114, 0.2886, 0.5884], ["O", 0.6974, 0.1904, 0.0262], ["Ti", 0.5237, 0.9601, 0.8743], ["Ti", 0.5622, 0.742, 0.4206], ["N", 0.6733, 0.0364, 0.8677], ["O", 0.5788, 0.6545, 0.5547], ["O", 0.6181, 0.6752, 0.0403], ["O", 0.2902, 0.7521, 0.7565], ["O", 0.4856, 0.1726, 0.5769], ["O", 0.072, 0.0291, 0.2173], ["O", 0.8395, 0.9337, 0.9905], ["O", 0.5759, 0.917, 0.0419], ["Ti", 0.9536, 0.5931, 0.652], ["Si", 0.3696, 0.4439, 0.1208], ["O", 0.448, 0.9719, 0.7253], ["N", 0.8481, 0.1052, 0.1761], ["N", 0.6866, 0.303, 0.248], ["O", 0.4283, 0.0721, 0.9374], ["O", 0.8085, 0.7356, 0.1608], ["Ti", 0.0242, 0.9629, 0.9299], ["O", 0.4107, 0.5835, 0.8412], ["Si", 0.7883, 0.9391, 0.852], ["Ti", 0.7029, 0.6757, 0.8904], ["O", 0.7953, 0.334, 0.8618], ["O", 0.6886, 0.1885, 0.4674], ["Ti", 0.0871, 0.8697, 0.234], ["O", 0.0406, 0.3596, 0.943], ["O", 0.1459, 0.6524, 0.9001], ["O", 0.3303, 0.0462, 0.5142], ["O", 0.9293, 0.4697, 0.7514], ["Ti", 0.2231, 0.4024, 0.6527], ["O", 0.0191, 0.2878, 0.4344], ["N", 0.8533, 0.614, 0.9406], ["Ti", 0.3284, 0.8216, 0.3443], ["N", 0.1293, 0.4682, 0.3394], ["Ti", 0.4568, 0.4336, 0.813], ["O", 0.968, 0.8146, 0.3166], ["O", 0.8063, 0.6461, 0.6371], ["O", 0.1905, 0.9207, 0.3833], ["O", 0.4751, 0.267, 0.3545], ["O", 0.0505, 0.7426, 0.6977], ["Ti", 0.6724, 0.2132, 0.8696], ["Ti", 0.3669, 0.2212, 0.4626], ["Ti", 0.8351, 0.3315, 0.6923], ["Si", 0.0383, 0.2053, 0.5556], ["O", 0.0428, 0.6096, 0.1081], ["Si", 0.5379, 0.3078, 0.2311], ["N", 0.224, 0.1765, 0.3783], ["O", 0.2976, 0.5668, 0.1337], ["O", 0.2364, 0.2229, 0.9835], ["N", 0.0865, 0.0616, 0.5545], ["O", 0.5788, 0.7257, 0.2452], ["Ti", 0.9345, 0.7057, 0.059], ["Ti", 0.4866, 0.0009, 0.5814], ["O", 0.1075, 0.2922, 0.6469], ["N", 0.3601, 0.6655, 0.3763], ["Ti", 0.7652, 0.086, 0.5688], ["N", 0.0611, 0.8353, 0.0523], ["N", 0.7419, 0.4089, 0.5874]]}, "structure_after_r2scan": {"lattice_angstrom": [[11.427, -0.106, -0.094], [-0.106, 11.135, -0.009], [-0.094, -0.009, 11.345]], "sites_fractional": [["O", 0.5294, 0.2843, 0.8731], ["Ti", 0.1686, 0.307, 0.2883], ["O", 0.4716, 0.8748, 0.4513], ["N", 0.6542, 0.9656, 0.6008], ["N", 0.5263, 0.4221, 0.6513], ["Ti", 0.9006, 0.4479, 0.9464], ["Ti", 0.4002, 0.2234, 0.9866], ["Ti", 0.7299, 0.8071, 0.614], ["Ti", 0.4818, 0.8013, 0.0993], ["O", 0.7115, 0.5402, 0.2248], ["Ti", 0.8567, 0.8766, 0.4132], ["O", 0.3111, 0.3642, 0.5241], ["N", 0.2028, 0.7463, 0.2329], ["O", 0.9092, 0.198, 0.6122], ["O", 0.8305, 0.0398, 0.4089], ["O", 0.4066, 0.8828, 0.2114], ["Si", 0.1681, 0.6818, 0.7572], ["N", 0.7372, 0.8066, 0.7927], ["O", 0.8852, 0.4238, 0.3161], ["O", 0.8417, 0.4091, 0.088], ["Si", 0.7807, 0.4151, 0.218], ["Si", 0.9887, 0.1263, 0.1559], ["Ti", 0.7403, 0.1415, 0.2989], ["O", 0.5128, 0.7885, 0.8535], ["N", 0.8801, 0.8849, 0.579], ["N", 0.708, 0.2052, 0.6966], ["O", 0.6404, 0.0477, 0.2238], ["Ti", 0.6472, 0.5365, 0.6461], ["N", 0.9163, 0.9852, 0.7909], ["O", 0.9765, 0.5122, 0.515], ["Ti", 0.7153, 0.0391, 0.0739], ["Si", 0.0002, 0.4319, 0.3994], ["O", 0.2862, 0.3545, 0.1961], ["O", 0.4915, 0.4459, 0.1985], ["O", 0.1658, 0.5568, 0.6809], ["Ti", 0.0191, 0.9323, 0.6751], ["N", 0.3424, 0.7607, 0.0007], ["Si", 0.3858, 0.7218, 0.8607], ["N", 0.716, 0.7973, 0.4284], ["O", 0.3947, 0.4034, 0.9892], ["Si", 0.1989, 0.0457, 0.4561], ["O", 0.1237, 0.9404, 0.8159], ["O", 0.474, 0.2239, 0.1285], ["O", 0.3224, 0.3576, 0.768], ["Ti", 0.2445, 0.5957, 0.289], ["Ti", 0.1846, 0.7036, 0.0482], ["Si", 0.1042, 0.2565, 0.0194], ["Si", 0.6834, 0.6685, 0.1711], ["N", 0.0631, 0.26, 0.1649], ["O", 0.6404, 0.547, 0.8102], ["O", 0.0263, 0.1186, 0.0055], ["Ti", 0.6199, 0.2862, 0.5858], ["O", 0.6904, 0.1902, 0.0283], ["Ti", 0.5238, 0.9612, 0.8727], ["Ti", 0.5596, 0.7426, 0.4196], ["N", 0.6749, 0.0366, 0.8665], ["O", 0.5883, 0.6767, 0.5696], ["O", 0.6155, 0.6741, 0.0414], ["O", 0.2906, 0.7571, 0.7549], ["O", 0.4876, 0.1724, 0.5785], ["O", 0.064, 0.0269, 0.223], ["O", 0.8366, 0.9286, 0.9899], ["O", 0.5751, 0.9189, 0.0409], ["Ti", 0.9543, 0.5915, 0.651], ["Si", 0.3701, 0.4456, 0.1209], ["O", 0.4478, 0.9672, 0.724], ["N", 0.8458, 0.1072, 0.1746], ["N", 0.6834, 0.304, 0.249], ["O", 0.4283, 0.0728, 0.9331], ["O", 0.8045, 0.7439, 0.1632], ["Ti", 0.0236, 0.9614, 0.929], ["O", 0.4069, 0.5815, 0.8335], ["Si", 0.7869, 0.9377, 0.8511], ["Ti", 0.6986, 0.676, 0.892], ["O", 0.7992, 0.3341, 0.8647], ["O", 0.6915, 0.1871, 0.467], ["Ti", 0.0858, 0.8658, 0.2397], ["O", 0.0427, 0.3622, 0.9461], ["O", 0.1427, 0.6549, 0.8948], ["O", 0.3276, 0.0451, 0.5207], ["O", 0.9342, 0.4711, 0.7557], ["Ti", 0.2281, 0.4022, 0.6527], ["O", 0.0218, 0.2847, 0.4324], ["N", 0.8477, 0.6176, 0.942], ["Ti", 0.3324, 0.8276, 0.3401], ["N", 0.131, 0.4698, 0.3415], ["Ti", 0.4635, 0.4328, 0.8063], ["O", 0.9717, 0.8042, 0.3232], ["O", 0.8092, 0.6451, 0.636], ["O", 0.1923, 0.918, 0.383], ["O", 0.4751, 0.2696, 0.3573], ["O", 0.0523, 0.7449, 0.6914], ["Ti", 0.6736, 0.2163, 0.8712], ["Ti", 0.3686, 0.2236, 0.4664], ["Ti", 0.8388, 0.3297, 0.6959], ["Si", 0.0393, 0.2033, 0.555], ["O", 0.0373, 0.6039, 0.0996], ["Si", 0.5359, 0.3095, 0.233], ["N", 0.2264, 0.1756, 0.3812], ["O", 0.2974, 0.5688, 0.1306], ["O", 0.2356, 0.2217, 0.9884], ["N", 0.0843, 0.0572, 0.5521], ["O", 0.5762, 0.7276, 0.2441], ["Ti", 0.9293, 0.7077, 0.0635], ["Ti", 0.4858, 0.001, 0.5817], ["O", 0.1126, 0.2894, 0.6469], ["N", 0.3684, 0.6692, 0.3728], ["Ti", 0.7683, 0.0792, 0.5677], ["N", 0.0591, 0.8339, 0.054], ["N", 0.7468, 0.4109, 0.5922]]}, "run_times": ["r²SCAN and HSE06 on the channel's crystal in our DFT code (4 atoms): 11 s on 16 vCPUs (Intel Xeon).", "melt and quench of the insulator on the channel with PET-MAD, 10 runs (294 atoms): 707 to 3,909 s each on 16 vCPUs (AMD EPYC, Intel Xeon).", "r²SCAN relaxation of the stack in our DFT code, 10 runs (384 atoms): 303 to 1,377 s each on 16 vCPUs (AMD EPYC, Intel Xeon).", "melt, quench and vibrations of the glass with PET-MAD, on its energy's gradient, 6 runs (110 atoms): 3,798 to 5,255 s each on 4 vCPUs (AMD EPYC, Intel Xeon).", "r²SCAN relaxation of the glass in our DFT code, 6 runs (110 atoms): 140 to 404 s each on 16 vCPUs (AMD EPYC, Intel Xeon).", "levels of the glass in our DFT code, once with HSE06 and twice with dielectric-dependent PBE0, 6 runs (110 atoms): 355 to 1,153 s each on 16 vCPUs (AMD EPYC, Intel Xeon)."]}